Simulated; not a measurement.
{"formula": "C14H10Cl2Cu2N4", "space_group": "P2_1/c", "property": "spin–orbit splittings at the band edges", "method": {"name": "r²SCAN with spin–orbit coupling", "program": "dft", "known_error": "In our tests on 11 semiconductors with no atom heavier than tellurium, r²SCAN's split-off energies were typically 5% under the measured ones (in Carrier and Wei, arXiv:cond-mat/0403409), while its gaps are usually too narrow, and its spin splittings have had only one test against measurement (Sakano et al., arXiv:1205.3005)."}, "notes": ["The bands, and so the gap, were made self-consistent with spin–orbit coupling, with no atom moved.", "The crystal has an inversion, which with time reversal keeps every level twofold, so no band's spins are split.", "Coordinates of k are in the reciprocal axes of the conventional cell.", "The remaining notes are on the crystal's structure and ground state.", "r²SCAN binds monovalent Cu in halides too weakly against divalent Cu and the metal, by 0.3 to 0.5 eV for each Cu atom in our tests against measurement. So it makes the real CuCl, CuBr and CuI unstable, and halides with less Cu too stable.", "r²SCAN+rVV10 puts Cu's and Ag's filled d levels too high, so such a compound's gap is typically 0.6 to 1.1 eV too narrow, and can close."], "caution": "The crystal's structure or ground state is in some doubt; see the notes after the results.", "values": {"r²SCAN_gap_without_the_coupling_eV": 0.83, "r²SCAN_gap_with_the_coupling_eV": 0.81, "valence_top_at": "near k = (0.56, 0, −0.19)", "conduction_bottom_at": "near k = (0.5, 0, −0.46)", "valence_spin_splitting_meV": 0, "valence_spin_splitting_coefficient_α_eV_Å": 0, "conduction_spin_splitting_meV": 0, "conduction_spin_splitting_coefficient_α_eV_Å": 0}, "structure": {"cell": {"a": 6.924, "b": 17.883, "c": 6.531, "beta": 122.28}, "sites": [["Cu", "4e", 0.217, 0.2346, 0.1232], ["C", "4e", 0.0318, 0.6008, 0.633], ["C", "4e", 0.1014, 0.6459, 0.0533], ["C", "4e", 0.1684, 0.5567, 0.8327], ["C", "4e", 0.2113, 0.5799, 0.0571], ["C", "4e", 0.3596, 0.5395, 0.2829], ["C", "4e", 0.4016, 0.037, 0.7801], ["C", "4e", 0.4615, 0.5761, 0.5073], ["N", "4e", 0.0676, 0.1641, 0.8595], ["N", "4e", -0.035, 0.6854, 0.8546], ["H", "4e", -0.0009, 0.5869, 0.4556], ["H", "4e", 0.1194, 0.6689, 0.2163], ["H", "4e", 0.2481, -0.0073, 0.3138], ["H", "4e", 0.3245, 0.0678, 0.6113], ["H", "4e", 0.441, 0.6359, 0.5183], ["Cl", "4e", 0.4539, 0.2006, 0.5195]], "relaxed_in": "r²SCAN+rVV10", "starting_structure": "a measured one from the Crystallography Open Database"}, "ground_state": {"method": "r²SCAN+rVV10", "program": "dft", "energy_above_hull_meV_per_atom": 289, "magnetic_order": "none"}, "notes_on_the_results": {"notes": ["Without the coupling, neither edge is a threefold level that lies clear of the other bands, so no split-off energy is given.", "The remaining notes are on the crystal's structure and ground state.", "The crystal's relaxation moved far from the starting structure.", "Its volume ends 6% smaller than in the measured structure from which it began. The calculation leaves out thermal and zero-point expansion."]}, "run_times": {"this_property": ["r²SCAN single point, 2 runs (64 atoms): 13 s (16 k-points) and 23 s (72 k-points) on 16 vCPUs (AMD EPYC).", "r²SCAN single point with band energies, 4 runs (64 atoms, 48 k-points): from 25 s (bands at 21 k-points) to 49 s (bands at 101 k-points) on 16 vCPUs (AMD EPYC), summing to 2.3 min.", "r²SCAN+SOC single point with band energies (64 atoms, 24 k-points, with a search for the band edges over many further k-points): 44 s on 16 vCPUs (AMD EPYC).", "Together these used 59 vCPU-minutes."]}}